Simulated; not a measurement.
{"formula": "KOs(PO4)2", "space_group": "R-3", "property": "Mössbauer parameters", "of": {"nucleus": "189Os"}, "method": {"name": "r²SCAN", "program": "dft", "known_error": "These runs use the DFT code's usual PAW data, as the ground state did."}, "notes": ["The parameters are for atoms at rest. Velocities are for the γ ray of 36.2 keV. The coupling is eQVzz, for the ground level's tabulated quadrupole moment Q of +860 mb (Stone, IAEA, INDC(NDS)-0833, 2021).", "The hyperfine field rests on the calculated magnetic order, leaves out its orbital and dipolar parts, which can be as large, and isn't given as a value. It has hardly been tested at this nucleus, and may be several times off.", "The isomer shift is against a source of ¹⁸⁹Ir, from the density at the nucleus by a straight line that is fitted to the measured shifts of 5 sites. So few sites, none of them in an alloy, make the known error itself unsure, and three of them are complex ions, which we calculated in salts of our own choice. We haven't compared this nucleus's calculated couplings with measured ones.", "Spin–orbit coupling is left out, which can move the gradients at and beside Os. In our tests it moved some heavy elements' by next to nothing, and Bi's in Bi₂Se₃ by over half.", "The gradients are those of the magnetic state, whose order, uneven filling of the orbitals or slight distortion can give a site a gradient or an asymmetry that the structure's symmetry forbids.", "The gradient at Os depends on how its open d shell is filled, which spin–orbit coupling, left out here, can change. In our tests on four salts of Fe with nearly degenerate d orbitals, the splittings were mostly 1.6 to 3 times too large.", "The remaining notes are on the crystal's structure and ground state.", "With spin–orbit coupling a gap in r²SCAN is usually too narrow, so it needn't be nearer the real one than the gap without.", "The magnetic orders were compared without spin–orbit coupling, which is strong on Os, and can change which is lowest.", "r²SCAN can choose the wrong magnetic order, or give one to a crystal that really has none."], "caution": "The crystal's structure or ground state is in some doubt; see the notes after the results.", "values": {"sites": {"Os": {"isomer_shift_mm_per_s": 0.26, "quadrupole_coupling_mm_per_s": -3.22, "Vzz_1e21_V_per_m2": -4.52, "asymmetry": 0.3, "Vzz_axis": "along c", "contact_hyperfine_field_T": null}}}, "structure": {"cell": {"a": 4.792, "c": 25.224}, "sites": [["K", "3a", 0, 0, 0], ["Os", "3b", 0, 0, 0.5], ["P", "6c", 0, 0, 0.235], ["O", "6c", 0, 0, 0.2937], ["O", "18f", 0.016, 0.3819, 0.8786]], "relaxed_in": "r²SCAN", "starting_structure": "a calculated one, made by putting other elements into a structure from the Materials Project or the Crystallography Open Database and relaxing it with the learned potential PET-OMat"}, "ground_state": {"method": "r²SCAN", "program": "dft", "energy_above_hull_meV_per_atom": 9, "magnetic_order": "antiferromagnetic"}, "notes_on_the_results": {"notes": ["At Os the calculation gives a contact hyperfine field of size 116.8 T.", "By Löwdin's projections in the DFT code, Os's d orbitals hold 5.59 electrons, and dxy + dx²−y² − (dxz + dyz)/2 − dz² is −0.01, with z along the axis of Vzz. These counts move charge from anions to cations, so they compare only between sites with like neighbours, and to about 0.03 electron. A positive imbalance makes Vzz more positive, but uneven p orbitals, which aren't counted, often outweigh it.", "The remaining notes are on the crystal's structure and ground state.", "A non-collinear magnetic order, of which none was calculated, is likely to be lower.", "Without a U, the gap in r²SCAN of a compound with moments on an open d shell can be several times too narrow."]}, "run_times": {"this_property": ["r²SCAN single point with electric field gradients (24 atoms, 128 k-points, spin-polarised): 70 s on 16 vCPUs (Intel Xeon).", "r²SCAN single point (24 atoms, 128 k-points, spin-polarised): 17 s on 16 vCPUs (AMD EPYC).", "Together these used 23 vCPU-minutes."]}}